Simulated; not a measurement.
{"formula": "NaCuZn2Cl6", "space_group": "C2/c", "property": "orbital make-up of the electronic states", "method": {"name": "r²SCAN+rVV10, with Löwdin's projections of the states", "program": "our DFT code", "known_error": "In our tests on 61 crystals, our DFT code and VASP agreed within 0.05 eV on a centre and 1 point on a share nine times in ten, but another choice of orbitals often changes a share by 10 to 60% of itself, and typically moves a centre by 0.1 eV, or by 0.3 for an early metal's d and 0.7 for a metal's p."}, "notes": ["Our DFT code projects the states on free atoms' orbitals, made orthogonal by Löwdin's method, and our own script averages over energy, so counts and shares are approximate.", "A shell's centre is the mean energy of the middle 80% of its filled states, over all its element's atoms, and its marks are the means around their 10% and 90% points. Its count includes its share of the bonds, so a formally empty shell has one too.", "In our tests against measurement (in arXiv:1505.05245 and arXiv:2007.11150), r²SCAN put the d states of Zn and Cd 1.6 to 3.2 eV too high.", "Energies are from the valence-band top, and states are counted down to −12 eV, or −17 for Zn 3d and Cl 3p. A shell may have gaps between its marks, so its centre is a mean and needn't be a level. Weight in a distant band can pull a mark far out, and the centre too.", "The shares of the highest filled and the lowest empty state are means over any states that are degenerate with them. Those within 0.3 eV can differ, since a flatter band nearby can outweigh that state.", "The remaining notes are on the crystal's structure and ground state.", "r²SCAN binds monovalent Cu in halides too weakly against divalent Cu and the metal, by 0.3 to 0.5 eV for each Cu atom in our tests against measurement. So it makes the real CuCl, CuBr and CuI unstable, and halides with less Cu too stable.", "r²SCAN+rVV10 puts Cu's and Ag's filled d levels too high, so such a compound's gap is typically 1 to 2 eV too narrow, and can close."], "caution": "Some of these results are doubtful; see the notes after them.", "values": {"filled_shells": {"Cu 3d": {"electrons_per_atom": 9.8, "centre_eV": -0.52, "lower_mark_eV": -2.2, "upper_mark_eV": -0.1}, "Zn 3d": {"electrons_per_atom": 10.0, "centre_eV": -7.27, "lower_mark_eV": -7.6, "upper_mark_eV": -5.8}, "Cl 3p": {"electrons_per_atom": 5.7, "centre_eV": -3.96, "lower_mark_eV": -6.3, "upper_mark_eV": -2.8}}, "shares_within_0.3_eV_of_the_valence_band_top_percent": {"Cu 3d": 77, "Cl 3p": 16, "the rest": 7}, "shares_within_0.3_eV_of_the_conduction_band_bottom_percent": {"Cl 3p": 11, "Cu 3d": 1, "the rest": 88}, "shares_of_the_highest_filled_state_percent": {"Cu 3d": 76, "Cl 3p": 18, "the rest": 6}, "shares_of_the_lowest_empty_state_percent": {"Cl 3p": 8, "Cu 3d": 1, "the rest": 91}}, "structure": {"cell": {"a": 12.627, "b": 11.615, "c": 6.708, "beta": 109.09}, "sites": [["Na", "4e", 0, 0.1119, 0.25], ["Cu", "4e", 0, 0.7782, 0.25], ["Zn", "8f", 0.1886, 0.4218, 0.2252], ["Cl", "8f", 0.1225, 0.2517, 0.0711], ["Cl", "8f", 0.1222, 0.0745, 0.6562], ["Cl", "8f", 0.1268, 0.4231, 0.5127]], "relaxed_in": "r²SCAN+rVV10", "starting_structure": "a calculated one from the Alexandria database"}, "ground_state": {"method": "r²SCAN+rVV10", "program": "our DFT code", "energy_above_hull_meV_per_atom": 38, "magnetic_order": "none"}, "notes_on_the_results": {"notes": ["The rest of the states lies in shells that aren't named, such as most elements' outer s, or in no orbital, as between the atoms. At the conduction-band bottom it is so large that the named shells are a poor description. Most metals' empty p shells aren't projected on, so their neighbours' counts and shares take in part of that weight."]}, "run_times": {"this_property": ["Our DFT code, r²SCAN+rVV10 single point with density of states (20 atoms, 36 k-points, 441-point k-mesh for the density of states): 54 s on 16 vCPUs (Intel Xeon)."]}}